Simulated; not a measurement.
{"material": "ZrO2 with Gd on 18.8% of the cation sites and compensating vacancies on 4.69% of the O sites, stress-free", "series": ["Fluorite oxides with 6 Gd on cation sites and 3 anion vacancies, in a cell of 32 formula units, stress-free: the host changes", "ZrO2 with 6 X on cation sites and 3 anion vacancies, in a cell of 32 formula units, stress-free: the element X changes", "ZrO2 with 2n Gd on cation sites and n anion vacancies, in a cell of 32 formula units, stress-free: the number n changes"], "method": "Plane-wave PAW DFT in our DFT code, with static nuclei, in a neutral periodic cell of 32 formula units, Zr26Gd6O61. Structures were searched with the learned potential PET-MAD, which also proposed the steps, and relaxed on r²SCAN+rVV10's forces at the k-point (¼, ¼, ¼). Values in r²SCAN, PBEsol and LDA are each relaxed again in that functional, on its own lattice, and HSE06's are single points on the r²SCAN+rVV10 structures. Energies, gaps and charges are taken on four k-points that include Γ, after a search for lower electronic states, which also tries spin in the main method, and in the others if the gap is narrow. A gap is between the last filled and the first empty level there, a defect's included. The smooth cutoff is centred at 570 eV, or 510 eV in HSE06. The cell's edges are free and its angles held. The polar phase's long axis is a, its polar and spacer layers alternate along b, and its polar axis is c. Space groups are those of the pure oxides. The starting state was tested for a plateau by relaxing its atoms further, towards 0.001 eV/Å, and then its cell if they moved, and any fall of over 0.5 meV per formula unit was kept. The reversed states and any minimum on a route weren't tested so. The cations are in one fixed quasi-random arrangement. The 4f shell of Gd is held in the core. Coordinations are Hoppe's effective ones, with their weighted bond lengths. The dopants' and vacancies' sites aren't searched again in the reversed state, so it can differ in energy. Uniform reversal is a climbing elastic band on which the rows of anions along c are held in step, as is the ions' net shift along a and b. The atoms are otherwise free. A barrier is its top over the starting state. That top wasn't tested for a second unstable direction, so a lower way may lie beside it. The polarisation is half the charge that a reversal moves along c, by Berry phases. Those phases, and the images' and the reversed state's energies, are at (¼, ¼, ¼). The steepest slope is the field along c at which the band's own path would run downhill throughout. Nothing is relaxed in a field, so it only estimates the intrinsic coercive field. Real films switch by nuclei and moving walls, at lower fields.", "known_errors": ["The checks against measurements give mean differences, for r²SCAN+rVV10 unless another method is named. Our marks were set beforehand. A value's is in brackets, and changes between compositions or stresses have to be within 50% of their size, with 80% going the right way.", "The polarisation by the tetragonal route, against spontaneous ones inferred from Y-doped HfO2 films: 12% off on 3 values (mark 20%). This met our marks.", "That polarisation, against √3 times the remanent one of (111) HfO2 films with Ce, Y or Zr: 2.1 times as large on 5 values (mark 20%); the changes are 46% off; 2 of 2 go the right way. This missed our marks. A remanent value counts only the part of a film that is polar and switches.", "The steepest slope of a uniform reversal's energy against its polarisation, on the route where it's least, against the coercive fields along c of (111) HfO2 films with Ce, Y or Zr: 7.7 times as large on 5 values (mark 50%). This missed our marks. Films switch by nuclei and moving walls.", "Barriers have no measured values. Other dopants weren't checked, nor the effects of vacancies or strain.", "VASP's r²SCAN+rVV10 differs by 4% on 22 barriers (of 74 meV per formula unit on average).", "In undoped crystals, on 24 barriers (of 106 meV per formula unit on average), the differences from the RPA are 5% for r²SCAN+rVV10, 7% for r²SCAN, 5% for PBEsol, 9% for LDA and 12% for HSE06.", "The free path is searched twice, the second time harder, and the lower sound one is kept. ", "Our DFT code warns that the Berry phases' mesh is coarse, but 2×2×4 k-points changed 15 polarisations by 0.3% at most.", "Another quasi-random arrangement of the dopants changed 48 uniform barriers by 11% on average, and 37 meV per formula unit at most."], "doubts": ["Some of these results are doubtful; see the notes after them."], "starting_state": {"r²SCAN+rVV10": {"a_b_c_A": [5.253, 5.145, 5.175], "volume_per_cation_site_A3": 34.97, "by_element": {"Gd": {"coordination": 6.4, "bond_A": 2.31, "bader_charge_e": 2.19}, "Zr": {"coordination": 6.5, "bond_A": 2.144, "bader_charge_e": 2.68}, "O": {"coordination": 3.4, "bond_A": 2.164, "bader_charge_e": -1.36}}, "mean_anion_shifts_from_fluorite_A": {"tetragonal_along_a": 0.278, "polar_along_c": 0.188, "antipolar_along_c": 0.18}}, "gap_eV": {"r²SCAN+rVV10": 3.91, "HSE06": 5.02}}, "uniform_reversal": {"by the tetragonal structure": {"motion": "The threefold oxygens go back through their fluorite sites, and the same layers end polar.", "no_band_to_a_reversed_state": "In r²SCAN+rVV10 the reversed state relaxed to a structure nearer to the tetragonal phase. It ended 0.32 Å rms from the pure tetragonal phase, with 1 atom over 0.7 Å from its sites, and 19% of the way to the antipolar phase.", "r²SCAN+rVV10": {"tetragonal_minimum": "a distorted one, in which only 62% of the Hf and Zr that could have eight bonds keep them", "anions'_mean_travel_against_the_cations_A": 0.187, "effective_charge_of_an_anion_over_that_travel_e": -2.06, "images": {"charge_switched_uC_per_cm2": [0.0, 2.2, 8.7, 15.6, 24.2, 29.9, 33.7], "energy_meV_per_formula_unit": [0.0, -1.4, 4.9, -0.2, -17.5, -35.2, -45.0], "largest_force_left_eV_per_A": 0.03}}, "top": {"r²SCAN+rVV10": {"a_b_c_A": [5.225, 5.153, 5.171], "volume_per_cation_site_A3": 34.81, "by_element": {"Gd": {"coordination": 6.6, "bond_A": 2.308, "bader_charge_e": 2.19}, "Zr": {"coordination": 6.5, "bond_A": 2.148, "bader_charge_e": 2.69}, "O": {"coordination": 3.4, "bond_A": 2.169, "bader_charge_e": -1.36}}, "mean_anion_shifts_from_fluorite_A": {"tetragonal_along_a": 0.256, "polar_along_c": 0.13, "antipolar_along_c": 0.112}}, "gap_eV": {"r²SCAN+rVV10": 4.29, "HSE06": 5.4}}}, "with the layers changing roles": {"motion": "The spacer layers turn polar as the polar ones turn into spacers. Halfway is the Pbcn structure, or the tetragonal one where the antipolar shift vanishes.", "no_band_to_a_reversed_state": "In r²SCAN+rVV10 the reversed state relaxed to a structure nearer to the cubic phase. It ended 0.37 Å rms from the pure cubic phase, with 7 atoms over 0.7 Å from its sites, and 23% of the way to the antipolar phase."}, "across the cation planes": {"motion": "The threefold oxygens go on through a plane of cations, by the Pbcm structure. That moves charge the opposite way to the other two routes.", "no_band_to_a_reversed_state": "In r²SCAN+rVV10 the reversed state relaxed to a structure nearer to the tetragonal phase. It ended 0.36 Å rms from the pure tetragonal phase, with 6 atoms over 0.7 Å from its sites, and 28% of the way to the antipolar phase."}}, "notes_on_the_results": {"doubts": ["The cell that is listed as the polar phase is strongly distorted, and lies 34% of the way to the tetragonal phase. The other energies count from it.", "Of two searches for the stress-free polar phase, before any neutral vacancy was added, the less distorted cell was kept, which lay 34% of the way to another phase or variant. The other, at 42%, was 13 meV per formula unit lower in r²SCAN+rVV10."]}, "run_times": ["tighter r²SCAN+rVV10 relaxations of the phases in our DFT code, 11 runs (93 atoms): 48 to 345 s each on 8 vCPUs (AMD EPYC, Intel Xeon).", "one route's r²SCAN+rVV10 relaxations and elastic bands in our DFT code, with starts and steps from PET-MAD, 3 runs (93 atoms): 332 to 2,059 s each on 8 vCPUs (AMD EPYC).", "r²SCAN+rVV10 single points in our DFT code, with a search for lower electronic states and Bader charges (93 atoms): 532 s on 16 vCPUs (AMD EPYC).", "the phases, bands and saddle relaxed again in r²SCAN, in our DFT code, with steps from PET-MAD (93 atoms): 285 s on 8 vCPUs (AMD EPYC).", "tighter r²SCAN relaxations of the phases in our DFT code (93 atoms): 247 s on 8 vCPUs (Intel Xeon).", "r²SCAN single points in our DFT code, with a search for lower electronic states (93 atoms): 177 s on 16 vCPUs (AMD EPYC).", "the phases, bands and saddle relaxed again in PBEsol, in our DFT code, with steps from PET-MAD (93 atoms): 202 s on 8 vCPUs (AMD EPYC).", "tighter PBEsol relaxations of the phases in our DFT code (93 atoms): 132 s on 8 vCPUs (AMD EPYC).", "PBEsol single points in our DFT code, with a search for lower electronic states (93 atoms): 108 s on 16 vCPUs (AMD EPYC).", "the phases, bands and saddle relaxed again in LDA, in our DFT code, with steps from PET-MAD (93 atoms): 212 s on 8 vCPUs (AMD EPYC).", "tighter LDA relaxations of the phases in our DFT code (93 atoms): 296 s on 8 vCPUs (Intel Xeon).", "LDA single points in our DFT code, with a search for lower electronic states (93 atoms): 103 s on 16 vCPUs (AMD EPYC).", "HSE06 single points in our DFT code, with a search for lower electronic states (93 atoms): 39 s on one H200.", "r²SCAN+rVV10 single points in our DFT code, with a search for lower electronic states and Berry phases (93 atoms): 189 s on 16 vCPUs (AMD EPYC).", "r²SCAN+rVV10 single points in our DFT code, with a search for lower electronic states (93 atoms): 184 s on 8 vCPUs (AMD EPYC)."]}